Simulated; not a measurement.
{"formula": "Li2InRhO4", "space_group": "P2/m", "property": "refractive index and optical absorption", "method": {"name": "r²SCAN by independent particles, moved to HSE06's gap, without excitons, local fields, phonons or spin–orbit coupling", "program": "dft", "known_error": "In our tests on 54 crystals with direct gaps over 1.2 eV, it missed the refractive index measured below the gap by 3% on average, while Abbe numbers were about a quarter too high, and absorption near the edge was often only half the measured."}, "notes": ["If this gap lies between the filled and the empty d levels of Rh, excitations within that shell can absorb light far below it.", "The onsets share the error of HSE06's gap. In our tests on 13 compounds of Ru, Rh or Os without moments, to which it gave under 2.3 eV, HSE06's gap was always wider than the measured one, by 0.35 eV on average.", "Coordinates of k are in the reciprocal axes of the conventional cell.", "The remaining notes are on the crystal's structure and ground state.", "The gap of an oxide of Zn, Cd, In or tetravalent Sn in r²SCAN is often half the real one."], "structure": {"cell": {"a": 5.187, "b": 3.117, "c": 5.305, "beta": 109.64}, "sites": [["Li", "1a", 0, 0, 0], ["Li", "1f", 0, 0.5, 0.5], ["In", "1e", 0.5, 0.5, 0], ["Rh", "1g", 0.5, 0, 0.5], ["O", "2m", 0.2581, 0, 0.7463], ["O", "2n", 0.2684, 0.5, 0.2735]], "relaxed_in": "r²SCAN", "starting_structure": "a calculated one from the Alexandria database"}, "values": {"refractive_index_at_long_wavelengths": 2.12, "electronic_permittivity": 4.49, "refractive_index_at_589_nm": 2.18, "refractive_index_at_589_nm_by_polarisation": {"perpendicular to the bc plane": 2.08, "along c": 2.19, "along b": 2.28}, "birefringence_at_long_wavelengths": 0.174, "birefringence_at_589_nm": 0.201, "abbe_number": 24, "onset_of_direct_absorption_at_1_per_μm_eV": 3.78, "onset_above_band_gap_eV": 0.57, "onset_of_direct_absorption_at_10_per_μm_eV": 4.15, "direct_absorption_at_589_nm_per_μm": 0, "efficiency_of_an_ideal_solar_cell_0.5_μm_thick_by_direct_absorption_percent": 0.4}, "ground_state": {"method": "r²SCAN", "program": "dft", "energy_above_hull_meV_per_atom": 24, "magnetic_order": "none"}, "notes_on_the_results": {"notes": ["Every transition is moved up by 1.52 eV, which makes the least direct gap 3.21 eV, as in HSE06. That is also its band gap.", "The transition across r²SCAN's least direct gap, at the zone-boundary point k = (0.5, 0, −0.5), is forbidden or nearly so: its Kane energy 2|p|²/m is under 0.01 eV. The first transition at that point whose mean Kane energy is 1 eV or more lies 2.56 eV higher.", "Direct absorption that is under 1 per μm, but can still matter in a thick piece, begins at the least direct gap of 3.21 eV.", "Some polarisation reaches 1 per μm at 3.77 eV, and at 3.86 eV all of them do, a spread of 0.09 eV. The first polarisation lies at 49° from a and the last at 32° from c, 88° apart.", "Up to 10 eV, the mean ε₂, smoothed by 0.1 eV, has peaks of 2.7 at 4.6 eV and 9.0 at 7.2 eV."]}, "run_times": {"this_property": ["HSE06 single point with band energies (8 atoms, 120 k-points, bands at 4 k-points): 11 s on 16 vCPUs (Intel Xeon).", "r²SCAN single point with independent-particle optics (8 atoms, 210 k-points, 105-point k-mesh for the optics, 56 bands, k·p interpolation between the k-points): 64 s on 4 vCPUs (Intel Xeon).", "r²SCAN single point with independent-particle optics (8 atoms, 210 k-points, 1 k-point for the optics, 17 empty bands): 13 s on 4 vCPUs (Intel Xeon).", "Together these used 8.1 vCPU-minutes."]}}